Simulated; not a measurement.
{"fragment": "CHNH2", "formula": "CH3N", "face": "Ir(111)", "about": "Part of a network of reactions for the thermal atomic layer deposition of Ir on itself. The slab was cut from the crystal at rev-vdW-DF2's lattice (a = 3.859 Å), and is 11.1 Å thick, with its lowest 67% of atoms held. In rev-vdW-DF2's tests of this slab with Cl, CO and an adatom, a finer k-mesh than the energies' moved an energy of adsorption by up to 0.02 eV (1.0%), a wider cell (where the site was the same) by 0.05 eV (2.3%), and more held layers by 0.06 eV (2.9%), where the percentages are of those energies' mean size.", "method": "Plane-wave PAW DFT. rev-vdW-DF2 made the structures and vibrations, from starts that learned potentials proposed, and r²SCAN+rVV10, optB88-vdW and RPBE are single points on those structures. optB88-vdW is close kin to rev-vdW-DF2, so their agreement shows little, and RPBE has no dispersion, so it binds large fragments too weakly. A star marks what is adsorbed. Each fragment is alone in its cell on a clean face, where a film that grows is crowded and rough. Energies are electronic, with no zero-point energy unless they say so. The slab is Ir96, with its lowest 64 atoms held, in a cell of 1.03 nm² by 27.5 Å, with a dipole correction. Its k-mesh is 2×2 shifted for structures and 3×3 shifted for energies, which are extrapolated from a Gaussian smearing of 0.2 eV. Each energy had a search for lower electronic states. rev-vdW-DF2's also tested for a magnet, and the other methods have spin only where it found one. Free molecules and solids were relaxed in rev-vdW-DF2 too, in cells and meshes of their own, and each method has one cutoff for them and the slab. Atoms count as bonded within 1.22 times the sum of their covalent radii plus 0.1 Å, and hollows of different stacking aren't told apart. Wavenumbers are with the slab held still, so by the reduced mass the stretch of a bond to one of its atoms is too low, by up to about half where that atom is much the lighter.", "search": "The learned potential PET-MAD relaxed 40 starts, which were made by docking it at random sites. It then tried 16 changes to the lowest. Another learned potential relaxed 96 more starts. DFT relaxed 2 of the proposed structures.", "known_errors": ["Against 9 binding energies of H, O and small molecules on Ru, Rh and Ir, derived from measurements, the mean absolute error was 0.33 eV (29% of the mean size) in rev-vdW-DF2, 0.49 (43%) in r²SCAN+rVV10, 0.33 (29%) in optB88-vdW and 0.29 (25%) in RPBE. In rev-vdW-DF2, all of them were too strong. RPBE's error is mostly that of NH₃ and two alkanes, which it binds too weakly or not at all. In rev-vdW-DF2, 7 differences between them of over 0.2 eV (0.61 on average) were 25% off, and 100% had the right sign. So rev-vdW-DF2 missed our pass mark (0.2 eV and 25%, with differences under 50% off and 85% right in sign). Trends between faces are barely tested. No measured case had a halogen, a precursor or a large ligand, or was on Mo or a compound.", "A random 75 early fragments were searched again, about three times as hard and from another seed. In rev-vdW-DF2 that found a state over 0.1 eV lower (3% of a mean formation energy) in 6 of them, by at most 0.8 eV. The larger ones among them had had about 50 to 65 starts on PET-MAD, where later ones have 112."], "first_starts_that_became_something_else_on_PET-MAD": {"CNH2* + H*": 1}, "formation_energy_eV": {"reaction": "CH4(g) + NH3(g) → CHNH2* + 2 H2(g)", "rev-vdW-DF2": 0.21, "r²SCAN+rVV10": 0.19, "optB88-vdW": 0.29, "RPBE": 1.15, "range": "0.96 eV, 209% of their mean size (0.10 eV without RPBE)", "signs": "agree"}, "in_rev-vdW-DF2": {"bonded": "C to 2 Ir; N to 1 Ir", "bonds_to_the_slab_Å": {"C1–Ir(s)": [2.06, 2.07], "N3–Ir(s)": [2.13]}, "own_bonds_Å": {"C1–H2": 1.1, "C1–N3": 1.48, "N3–H4": 1.03, "N3–H5": 1.03}, "bader_charge_e": -0.08, "bader_charges_e": {"C1": 0.03, "H2": 0.06, "N3": -0.96, "H4": 0.39, "H5": 0.39}, "work_function_eV": {"clean": 5.75, "with_it": 4.82}, "d_band_centre_of_the_bonded_atoms_when_clean_eV": -2.13, "largest_move_of_a_slab_atom_Å": 0.11, "wavenumbers_cm-1": "224 259 412 449 593 699 735 930 985 1097 1200 1535 2968 3294 3377", "poses_and_their_eV_above_it_on_the_structures_mesh": [["C to 2 Ir; N to 1 Ir", 0.0], ["C to 1 Ir", 0.34]], "structure_Å": "C1 0.00 0.00 1.64; H2 0.00 -0.70 2.48; N3 0.00 1.42 2.04; H4 0.85 1.70 2.56; H5 -0.84 1.70 2.56; Ir(s) -1.38 -0.27 0.11; Ir(s) 1.37 -0.27 0.11; Ir(s) -0.01 2.16 0.05"}, "run_times": ["a search for a fragment's poses with the learned potential PET-MAD (101 atoms): 193 s on 16 vCPUs (AMD EPYC).", "relaxations with a learned potential, and not DFT (101 atoms): 9 s on one shared H100.", "rev-vdW-DF2 relaxation of a slab, 3 runs (96 to 101 atoms): 58 to 173 s each on 16 vCPUs (AMD EPYC).", "rev-vdW-DF2 single point on a slab, with a search for lower electronic states, 3 runs (96 to 101 atoms): 30 to 763 s each on 16 vCPUs (AMD EPYC).", "r²SCAN+rVV10 single point on a slab, with a search for lower electronic states, 2 runs (96 to 101 atoms): 206 to 350 s each on 16 vCPUs (AMD EPYC).", "optB88-vdW single point on a slab, with a search for lower electronic states, 2 runs (96 to 101 atoms): 52 to 95 s each on 16 vCPUs (AMD EPYC).", "RPBE single point on a slab, with a search for lower electronic states, 2 runs (96 to 101 atoms): 39 to 80 s each on 16 vCPUs (AMD EPYC).", "rev-vdW-DF2 force constants of an adsorbate by finite differences in the DFT code (101 atoms): 752 s on 16 vCPUs (AMD EPYC)."]}